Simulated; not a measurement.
{"formula": "YNi5Al7", "space_group": "Imm2", "property": "electric field gradients and quadrupole couplings", "method": {"name": "r²SCAN", "program": "our DFT code", "known_error": "In our tests on 74 crystals, 83 quadrupole couplings of various elements lay typically 10% from the measured ones, and within 25% four times in five, though small ones can be far off."}, "notes": ["The gradients are for atoms at rest. Vzz is the tensor's principal value of largest size. A coupling is the size of eQVzz/h, for the isotope's tabulated quadrupole moment Q (Stone, IAEA, INDC(NDS)-0833, 2021). A site's number counts its element's sites in the structure's order."], "caution": "Some of these results are doubtful; see the notes after them.", "values": {"sites": {"Y": {"Vzz_1e21_V_per_m2": 1.84, "asymmetry": 0.8}, "Ni1": {"Vzz_1e21_V_per_m2": -3.15, "asymmetry": 0.62, "isotope": "61Ni", "quadrupole_coupling_size_MHz": 12.4, "highest_NQR_line_MHz": 6.56}, "Ni2": {"Vzz_1e21_V_per_m2": 1.85, "asymmetry": 0.42, "isotope": "61Ni", "quadrupole_coupling_size_MHz": 7.25, "highest_NQR_line_MHz": 3.73}, "Al1": {"Vzz_1e21_V_per_m2": 2.23, "asymmetry": 0.11, "Vzz_axis": "along a", "isotope": "27Al", "quadrupole_coupling_size_MHz": 7.9, "highest_NQR_line_MHz": 2.36}, "Al2": {"Vzz_1e21_V_per_m2": -0.95, "asymmetry": 0.48, "Vzz_axis": "along c (along its bonds to Al and Y)", "isotope": "27Al", "quadrupole_coupling_size_MHz": 3.35, "highest_NQR_line_MHz": 0.966}, "Al3": {"Vzz_1e21_V_per_m2": 2.93, "asymmetry": 0.7, "Vzz_axis": "along c", "isotope": "27Al", "quadrupole_coupling_size_MHz": 10.4, "highest_NQR_line_MHz": 2.89}, "Al4": {"Vzz_1e21_V_per_m2": 2.27, "asymmetry": 0.92, "Vzz_axis": "along b", "isotope": "27Al", "quadrupole_coupling_size_MHz": 8.04, "highest_NQR_line_MHz": 2.15}, "Al5": {"Vzz_1e21_V_per_m2": 2.12, "asymmetry": 0.52, "Vzz_axis": "along a", "isotope": "27Al", "quadrupole_coupling_size_MHz": 7.53, "highest_NQR_line_MHz": 2.15}}}, "structure": {"cell": {"a": 4.943, "b": 8.594, "c": 8.43}, "sites": [["Y", "2a", 0, 0, 0], ["Ni", "2b", 0, 0.5, 0.276], ["Ni", "8e", 0.2481, 0.2587, 0.7528], ["Al", "2a", 0, 0, 0.3506], ["Al", "2a", 0, 0, 0.6634], ["Al", "2b", 0, 0.5, 0.7309], ["Al", "4d", 0, 0.2908, 0.4937], ["Al", "4d", 0, 0.346, 0.0203]], "relaxed_in": "r²SCAN", "starting_structure": "a calculated one from the Alexandria database"}, "ground_state": {"method": "r²SCAN", "program": "our DFT code", "energy_above_hull_meV_per_atom": 60, "magnetic_order": "none"}, "notes_on_the_results": {"notes": ["By Löwdin's projections, Al1's p orbital along the axis of Vzz holds 0.67 electrons, and the two across it 0.84 each on average; Al3's p orbital along the axis of Vzz holds 0.70 electrons, and the two across it 0.86 each on average; Al4's p orbital along the axis of Vzz holds 0.72 electrons, and the two across it 0.86 each on average. These counts move charge from anions to cations, so they compare only between sites with like neighbours, and to about 0.03 electron. In our tests an imbalance of under 0.2 electron followed the gradient poorly.", "The gradient at Ni1 and Ni2 is less sure than the known error says. In our repeats of gradients over 0.3 × 10²¹ V/m² that passed our other checks, our DFT code's and VASP's sizes differed by over a quarter at 17 of 48 sites of Ni and 12 of 44 of Ir, against 4% of all others.", "At Y, Ni1 and Ni2, a coarser mesh of k-points may change the gradient by up to a quarter, or by 0.04 × 10²¹ V/m² where it is small.", "Where the asymmetry is near 1, Vzz's sign and axis say little."]}, "run_times": {"this_property": ["Our DFT code, r²SCAN single point with electric field gradients, 2 runs (13 atoms): 16 s (500 k-points) and 26 s (1,215 k-points) on 16 vCPUs (AMD EPYC).", "Our DFT code, r²SCAN single point (13 atoms, 500 k-points): 21 s on 16 vCPUs (AMD EPYC).", "Together these used 17 vCPU-minutes."]}}